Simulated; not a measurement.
{"series": "Ga on Si's site in different crystals", "what_changes": "the host, in order of its band gap", "about": "These values are gathered from the members' own records, and the series may have further members that aren't given here. A pair of members is compared in the methods that have both. The methods disagree on it if two put it in opposite orders, each by more than any stated margin, and it's otherwise too close to tell if one is within that margin. Signs are counted likewise. A percentage is null where the mean size is within the margin. Agreement between methods doesn't show that they're right.", "quantities": [{"quantity": "the donor level, at which it stops being positive, in eV below the conduction-band bottom", "methods_and_checks": ["Each member is one guest atom in a supercell at one k-point, corrected for the cell's size, and usually by a larger cell in r²SCAN, which in narrow gaps has four. With VASP its structures were searched for in PBEsol and relaxed in r²SCAN, with rVV10 where that is named. The hybrids HSE06 and DD-RSH-CAM, in our DFT code, start mainly from those and from each other's, and r²SCAN's levels are set against HSE06's band edges, so the three aren't independent. Spin–orbit coupling is left out. Where an element has several sites, members may be on different ones. A value that isn't settled is left out, and the members' own records have further doubts. On 104 measured levels r²SCAN was 14% of the gap off on average, which passed our mark. It missed on 3d metals on a site and in Ge. On 105 measured levels HSE06 was 13% of the gap off on average, which passed our mark. It missed on 3d metals on a site, on interstitials and in Ge. On 98 measured levels DD-RSH-CAM was 16% of the gap off on average, which passed our mark. It missed on 3d metals on a site, on interstitials, in Ge, on single acceptors, on interstitial hydrogen and on 3d metals. The tests of the method as it's run here weren't blind: the calculation, and our rules for which values count, were refined after results on those cases had been seen, though nothing was fitted to them. In earlier blind tests against measurement, all three passed our mark on hydrogen and missed it on single donors, and r²SCAN passed it on 3d metals and missed it on single acceptors. A level in the gap is never negative, so the tally of signs says nothing here."], "members": [{"member": "GeSi3 (P-4m2)", "note": "None was found in each method."}, {"member": "GeSi (F-43m)", "note": "None was found in each method."}, {"member": "Si (Fd-3m)", "note": "None was found in r²SCAN. None is counted, though there may be one, in HSE06 and DD-RSH-CAM."}, {"member": "SiC (F-43m)", "note": "None is counted, though there may be one, in r²SCAN and HSE06. It isn't settled in DD-RSH-CAM. It has no larger supercell."}, {"member": "SiC (P6_3mc)", "note": "None is counted, though there may be one, in r²SCAN and HSE06. It isn't settled in DD-RSH-CAM."}, {"member": "Si2CN4 (Aea2)", "note": "None is counted, though there may be one, in r²SCAN. It isn't settled in HSE06. In HSE06 and DD-RSH-CAM a state came from a start with a further trapped hole, which r²SCAN wasn't given.", "DD-RSH-CAM": 6.54}, {"member": "Si3N4 (P6_3/m)", "note": "None was found in r²SCAN and HSE06. None is counted, though there may be one, in DD-RSH-CAM."}, {"member": "ZrSiO4 (I4_1/amd)", "note": "It is (+3/0) in r²SCAN. It is (+3/−1) in HSE06 and DD-RSH-CAM. It rests on a trapped carrier's orbital in r²SCAN. In HSE06 and DD-RSH-CAM a state came from a start with a further trapped hole, which r²SCAN wasn't given. It was also given starting structures that our other runs suggested, which other members may have lacked.", "r²SCAN": 5.56, "HSE06": 5.42, "DD-RSH-CAM": 5.9}, {"member": "Si3N4 (P31c)", "note": "None is counted, though there may be one, in r²SCAN. It isn't settled in HSE06.", "DD-RSH-CAM": 6.72}, {"member": "Si2ON2 (Cmc2_1)", "note": "None is counted, though there may be one, in r²SCAN.", "HSE06": 6.54, "DD-RSH-CAM": 7.04}, {"member": "SiO2 (P3_221)", "note": "It is (+3/0) in HSE06. It isn't settled in r²SCAN and DD-RSH-CAM. It was also given starting structures that our other runs suggested, which other members may have lacked.", "HSE06": 6.89}], "agreement": {"margin": 0.05, "all methods": {"on_each_member's_sign": {"agree": 2, "disagree": 0}, "on_each_pair's_order": {"agree": 1, "disagree": 0}}, "HSE06 against DD-RSH-CAM": {"on_each_member's_sign": {"agree": 2, "disagree": 0}, "on_each_pair's_order": {"agree": 1, "disagree": 0}, "mean_difference": -0.49, "mean_absolute_difference_as_percent_of_the_mean_size": 7.6, "mean_absolute_difference_in_changes_between_members_as_percent_of_their_mean_size": 1.8}}}, {"quantity": "the acceptor level, at which it turns negative, in eV above the valence-band top", "methods_and_checks": ["Each member is one guest atom in a supercell at one k-point, corrected for the cell's size, and usually by a larger cell in r²SCAN, which in narrow gaps has four. With VASP its structures were searched for in PBEsol and relaxed in r²SCAN, with rVV10 where that is named. The hybrids HSE06 and DD-RSH-CAM, in our DFT code, start mainly from those and from each other's, and r²SCAN's levels are set against HSE06's band edges, so the three aren't independent. Spin–orbit coupling is left out. Where an element has several sites, members may be on different ones. A value that isn't settled is left out, and the members' own records have further doubts. On 104 measured levels r²SCAN was 14% of the gap off on average, which passed our mark. It missed on 3d metals on a site and in Ge. On 105 measured levels HSE06 was 13% of the gap off on average, which passed our mark. It missed on 3d metals on a site, on interstitials and in Ge. On 98 measured levels DD-RSH-CAM was 16% of the gap off on average, which passed our mark. It missed on 3d metals on a site, on interstitials, in Ge, on single acceptors, on interstitial hydrogen and on 3d metals. The tests of the method as it's run here weren't blind: the calculation, and our rules for which values count, were refined after results on those cases had been seen, though nothing was fitted to them. In earlier blind tests against measurement, all three passed our mark on hydrogen and missed it on single donors, and r²SCAN passed it on 3d metals and missed it on single acceptors. A level in the gap is never negative, so the tally of signs says nothing here."], "members": [{"member": "GeSi3 (P-4m2)", "note": "A hydrogen-like model gives it in r²SCAN. A spread carrier makes it less sure in HSE06 and DD-RSH-CAM.", "r²SCAN": 0.03, "HSE06": 0.22, "DD-RSH-CAM": 0.26}, {"member": "GeSi (F-43m)", "note": "A hydrogen-like model gives it in r²SCAN. A spread carrier makes it less sure in HSE06 and DD-RSH-CAM.", "r²SCAN": 0.03}, {"member": "Si (Fd-3m)", "note": "It is probably shallower than is given in r²SCAN. A spread carrier makes it less sure in HSE06 and DD-RSH-CAM.", "r²SCAN": 0.14, "HSE06": 0.2, "DD-RSH-CAM": 0.26}, {"member": "SiC (F-43m)", "note": "A spread carrier makes it less sure in HSE06. It isn't settled in r²SCAN and DD-RSH-CAM. It has no larger supercell.", "HSE06": 0.41}, {"member": "SiC (P6_3mc)", "note": "It rests on a trapped carrier's orbital in r²SCAN. A spread carrier makes it less sure in HSE06. It isn't settled in DD-RSH-CAM.", "r²SCAN": 0.37, "HSE06": 0.33}, {"member": "Si2CN4 (Aea2)", "note": "It rests on a trapped carrier's orbital in r²SCAN. In HSE06 and DD-RSH-CAM a state came from a start with a further trapped hole, which r²SCAN wasn't given.", "r²SCAN": 1.38, "HSE06": 0.61, "DD-RSH-CAM": 1.58}, {"member": "Si3N4 (P6_3/m)", "r²SCAN": 0.9, "HSE06": 0.65, "DD-RSH-CAM": 1.37}, {"member": "ZrSiO4 (I4_1/amd)", "note": "It is (+3/−1) in HSE06 and DD-RSH-CAM. It rests on a trapped carrier's orbital in r²SCAN. In HSE06 and DD-RSH-CAM a state came from a start with a further trapped hole, which r²SCAN wasn't given. It was also given starting structures that our other runs suggested, which other members may have lacked.", "r²SCAN": 1.06, "HSE06": 1.04, "DD-RSH-CAM": 2.09}, {"member": "Si3N4 (P31c)", "note": "It rests on a trapped carrier's orbital in r²SCAN.", "r²SCAN": 1.14, "HSE06": 0.77, "DD-RSH-CAM": 1.45}, {"member": "Si2ON2 (Cmc2_1)", "note": "It rests on a trapped carrier's orbital in r²SCAN.", "r²SCAN": 1.42, "HSE06": 0.76, "DD-RSH-CAM": 1.86}, {"member": "HfSiO4 (I4_1/amd)", "note": "It rests on a trapped carrier's orbital in r²SCAN. It isn't settled in HSE06 and DD-RSH-CAM. In HSE06 and DD-RSH-CAM a state came from a start with a further trapped hole, which r²SCAN wasn't given. It was also given starting structures that our other runs suggested, which other members may have lacked.", "r²SCAN": 1.2}, {"member": "SiO2 (P3_221)", "note": "It rests on a trapped carrier's orbital in r²SCAN. It isn't settled in DD-RSH-CAM. It was also given starting structures that our other runs suggested, which other members may have lacked.", "r²SCAN": 2.59, "HSE06": 1.4}]}, {"quantity": "formation energy from the elements at 0 K, with the Fermi level in mid-gap, in eV", "methods_and_checks": ["The guest comes from its element at 0 K, and any atom that it replaces returns to its own, so no compound limits their chemical potentials. The Fermi level is in the middle of HSE06's gap, and each method has its own lowest charge there. The elements have r²SCAN's structures and magnetic orders in each method, but for weak moments and moves worth under 0.05 eV, and any change that r²SCAN found in a larger supercell is added in each. Unless it's noted otherwise, the r²SCAN and rev-vdW-DF2 values are VASP's, shifted by our DFT code's difference from it on single points in r²SCAN. The HSE06 value comes from the same code and supercells as its levels, with no dispersion forces. The rev-vdW-DF2 value comes from single points in VASP on r²SCAN's structures and spins, at each charge within 0.5 eV of the lowest in r²SCAN. HSE06's and rev-vdW-DF2's formation energies haven't been checked against measurements."], "members": [{"member": "GeSi3 (P-4m2)", "r²SCAN": 0.34, "HSE06": 0.4, "rev-vdW-DF2": 0.37}, {"member": "GeSi (F-43m)", "r²SCAN": 0.01, "HSE06": 0.07, "rev-vdW-DF2": 0.06}, {"member": "Si (Fd-3m)", "r²SCAN": 0.55, "HSE06": 0.58, "rev-vdW-DF2": 0.56}, {"member": "SiC (F-43m)", "note": "It has no larger supercell.", "r²SCAN": 2.32, "HSE06": 2.31, "rev-vdW-DF2": 2.34}, {"member": "SiC (P6_3mc)", "r²SCAN": 1.75, "HSE06": 1.75, "rev-vdW-DF2": 1.77}, {"member": "Si2CN4 (Aea2)", "note": "In HSE06 and DD-RSH-CAM a state came from a start with a further trapped hole, which r²SCAN wasn't given.", "r²SCAN": 1.98, "HSE06": 1.96, "rev-vdW-DF2": 1.88}, {"member": "Si3N4 (P6_3/m)", "r²SCAN": 1.67, "HSE06": 1.61, "rev-vdW-DF2": 1.7}, {"member": "ZrSiO4 (I4_1/amd)", "note": "In HSE06 and DD-RSH-CAM a state came from a start with a further trapped hole, which r²SCAN wasn't given. It was also given starting structures that our other runs suggested, which other members may have lacked.", "r²SCAN": 3.96, "HSE06": 3.92, "rev-vdW-DF2": 3.87}, {"member": "Si3N4 (P31c)", "r²SCAN": 1.73, "HSE06": 1.68, "rev-vdW-DF2": 1.76}, {"member": "Si2ON2 (Cmc2_1)", "r²SCAN": 2.28, "HSE06": 2.26, "rev-vdW-DF2": 2.12}, {"member": "HfSiO4 (I4_1/amd)", "note": "In HSE06 and DD-RSH-CAM a state came from a start with a further trapped hole, which r²SCAN wasn't given. It was also given starting structures that our other runs suggested, which other members may have lacked.", "r²SCAN": 3.66, "HSE06": 3.71, "rev-vdW-DF2": 3.67}, {"member": "SiO2 (P3_221)", "note": "It was also given starting structures that our other runs suggested, which other members may have lacked.", "r²SCAN": 3.98, "HSE06": 3.97, "rev-vdW-DF2": 3.7}], "agreement": {"margin": 0.1, "all methods": {"on_each_member's_sign": {"agree": 11, "disagree": 0, "too_close_to_tell": 1}, "on_each_pair's_order": {"agree": 60, "disagree": 0, "too_close_to_tell": 6}}, "HSE06 against r²SCAN": {"on_each_member's_sign": {"agree": 11, "disagree": 0, "too_close_to_tell": 1}, "on_each_pair's_order": {"agree": 61, "disagree": 0, "too_close_to_tell": 5}, "mean_difference": -0.000833, "mean_absolute_difference_as_percent_of_the_mean_size": 1.7, "mean_absolute_difference_in_changes_between_members_as_percent_of_their_mean_size": 3.2}, "rev-vdW-DF2 against r²SCAN": {"on_each_member's_sign": {"agree": 11, "disagree": 0, "too_close_to_tell": 1}, "on_each_pair's_order": {"agree": 60, "disagree": 0, "too_close_to_tell": 6}, "mean_difference": -0.0358, "mean_absolute_difference_as_percent_of_the_mean_size": 3.4, "mean_absolute_difference_in_changes_between_members_as_percent_of_their_mean_size": 6.7}}}]}